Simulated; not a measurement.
{"formula": "Ag10Si3S11", "space_group": "P-1", "property": "point defect", "of": {"defect": "N on S's site", "site": ["S", "2i", 0.4819, 0.3963, 0.4295]}, "method": {"name": "HSE06 supercell at one k-point, with the atoms held where r²SCAN left them after a search in PBEsol, and corrected for its size", "program": "VASP 6.6.1, with our DFT code for the band gap and the permittivities, and pydefect 0.10.1 for the correction"}, "notes": ["Only the nearest neighbours are listed, so longer bonds may be left out.", "The remaining notes are on the crystal's structure and ground state.", "r²SCAN puts Cu's and Ag's filled d levels too high, so such a compound's gap is typically 0.6 to 1.1 eV too narrow, and can close."], "caution": "Some of these results are doubtful; see the notes after them.", "values": {"host_band_gap_eV": 2.01, "stable_charges": [0, -1], "transition_levels": [{"charges": "0/-1", "above_valence_band_eV": null, "below_conduction_band_eV": null}]}, "structure": {"cell": {"a": 6.433, "b": 12.389, "c": 13.569, "alpha": 68.7, "beta": 80.06, "gamma": 79.15}, "sites": [["Ag", "2i", 0.0087, 0.2668, 0.3129], ["Ag", "2i", 0.0588, 0.687, 0.4706], ["Ag", "2i", 0.1143, 0.9625, 0.6534], ["Ag", "2i", 0.2051, 0.5852, 0.0357], ["Ag", "2i", 0.2349, 0.4007, 0.8316], ["Ag", "2i", 0.2864, 0.8375, 0.1225], ["Ag", "2i", 0.2851, 0.3615, 0.6297], ["Ag", "2i", 0.3278, 0.0234, 0.9009], ["Ag", "2i", 0.3916, 0.9674, 0.2989], ["Ag", "2i", 0.3367, 0.7308, 0.8108], ["Si", "2i", 0.1938, 0.1793, 0.0639], ["Si", "2i", 0.3024, 0.5137, 0.3021], ["Si", "2i", 0.4845, 0.2094, 0.4604], ["S", "2i", 0.0168, 0.5258, 0.6647], ["S", "2i", 0.0312, 0.3285, 0.1049], ["S", "2i", 0.1053, 0.0175, 0.1782], ["S", "2i", 0.1111, 0.2021, 0.911], ["S", "2i", 0.1945, 0.8639, 0.5141], ["S", "2i", 0.285, 0.1564, 0.609], ["S", "2i", 0.3232, 0.6796, 0.3084], ["S", "2i", 0.3954, 0.1718, 0.3365], ["S", "2i", 0.4704, 0.4962, 0.1577], ["S", "2i", 0.4705, 0.8186, 0.9456], ["S", "2i", 0.4819, 0.3963, 0.4295]], "relaxed_in": "r²SCAN", "starting_structure": "a calculated one from the Materials Project"}, "ground_state": {"method": "r²SCAN", "program": "our DFT code", "energy_above_hull_meV_per_atom": 0, "magnetic_order": "none"}, "notes_on_the_results": {"notes": ["Charges from +1 to −1 were calculated, in a supercell of 96 atoms whose images lie 12.8 Å apart. There, at one mean-value k-point, away from Γ, VASP relaxed ten defect structures with PBEsol, and then, with r²SCAN, the best at each charge that the defect held. A relaxation stops, often at its first step in the second functional, once it is predicted to gain under 4 meV more in the first or 8 meV in the second, and that gain is counted. One that runs out of steps may have up to 50 meV left. The size correction (after Kumagai and Oba) uses a static permittivity of 11.3 to 14.7 by axis. Of three sites it is on the one that is lowest at a charge of −1, by 1.29 and 1.44 eV in PBEsol. Its other charges were started only there, and on another site its levels may differ. Of the eleven sites that S has, only three were calculated.", "VASP then ran HSE06 on two of the defect's structures and on the perfect cell, with the atoms held. Those are the states that were stable in r²SCAN or might become so, and the hybrid hasn't tested any other charge. The valence-band top is the perfect cell's highest level, moved by r²SCAN's step from its k-point to the true top, and the gap of 2.0 eV is HSE06's by our DFT code.", "A carrier is widely spread in the hybrid. In so small a cell its exchange with itself and the size correction then make its level too deep, so that isn't settled. In our tests such acceptors came out 0.15 to 0.35 eV deeper than measured.", "As the Fermi level rises through the gap, the defect's charge goes from 0 to −1. (0/−1) isn't settled, and came out 0.15 eV above the valence-band top and 1.86 eV below the conduction-band bottom. No positive state was found to be stable in the gap.", "Counting from the valence-band top, the study from r²SCAN's energies, in the same gap, has (0/−1) at 0.05 eV.", "At a charge of −1, it has 2 Si at 1.68 Å and 1 Ag at 2.37 Å, where S had 2 Si at 2.16 to 2.19 Å and 1 Ag at 2.71 Å, and lies 0.5 Å off the site. At a charge of 0, with one unpaired electron and 36% of the atoms' spin on five S and one Ag, it has 2 Si at 1.68 Å and 1 Ag at 2.36 Å, where S had 2 Si at 2.16 to 2.19 Å and 1 Ag at 2.71 Å, and lies 0.5 Å off the site.", "At a charge of 0 a carrier has a wide orbital, which in so small a cell gains up to 0.07 eV too much by exchange with itself, so it may be bound that much less.", "The remaining notes are on the crystal's structure and ground state.", "The crystal's relaxation moved far from the starting structure."], "on_the_method": {"known_error": "Only two deep acceptors' levels were checked, which were 0.06 and 0.13 eV deeper than measured."}}, "run_times": {"this_property": ["Our DFT code, r²SCAN single point (48 atoms, 12 k-points): 7 s on 16 vCPUs (AMD EPYC).", "Our DFT code, HSE06 single point with band energies (48 atoms, 6 k-points, bands at 1 k-point): 4.8 min on 32 vCPUs (Intel Xeon).", "Our DFT code, r²SCAN single point with band energies (48 atoms, 30 k-points, bands at 4 k-points): 61 s on 16 vCPUs (Intel Xeon).", "Our DFT code, r²SCAN DFPT Γ-point phonons, permittivity and Born charges with their ground state (48 atoms, 24 k-points, further k-points of its own for the field's response): 38 min on 16 vCPUs (Intel Xeon).", "Our DFT code, r²SCAN DFPT Γ-point phonons with their ground state (48 atoms, 72 k-points): 70 min on 16 vCPUs (Intel Xeon).", "pydefect, finite-size charge corrections, 14 runs: 2 to 3 s each on 4 vCPUs, summing to 31 s.", "Its runs, timed or not, include those on the perfect crystal, and the semilocal search for the defect's structures."]}}